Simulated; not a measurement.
{"series": "the reactions of one O vacancy (at O246, a vacancy of O) in a stack of SiO₂ on the polar faces of Al₀.₂₅Ga₀.₇₅N, by the reagent", "what_changes": "the reagent", "about": "These values are gathered from the members' own records, and the series may have further members that aren't given here. A pair of members is compared in the methods that have both. The methods disagree on it if two put it in opposite orders, each by more than any stated margin, and it's otherwise too close to tell if one is within that margin. Signs are counted likewise. A percentage is null where the mean size is within the margin. Agreement between methods doesn't show that they're right.", "quantities": [{"quantity": "the barrier from the start, in eV", "methods_and_checks": [{"for": ["H that leaves"], "about": "Plane-wave PAW DFT, with waves that fade out about a cutoff of 510 eV and end at 561, the one k-point (¼, ¼, ¼) and 0.01 eV of Gaussian smearing. A learned potential proposed each route, and r²SCAN and HSE06 each relaxed its ends and its elastic band, unless a member's note says otherwise. The other hybrids are single points on HSE06's path, and the other functionals on r²SCAN's. Each member has its own lowest route, so the partner atoms can differ, as well as what the series changes. A route has a start and an end. Each is this route's own local minimum, with the reactants or the products side by side, and their lowest form can lie well under it. Against 10 measured activation energies of H₂'s reaction with dangling bonds and of the H's loss, with zero-point terms, HSE06 was 0.35 eV off on average (16% of their size). That missed our marks, but beat predicting no change between like cases. The others' mean misses were: HISS 0.36 eV (17%), r²SCAN 0.39 eV (18%). At the Si and Ge of a channel, its barriers counted from H₂ in the gas were on average 0.33 eV too low (21%), and its energies to free an H atom 0.48 eV too high (18%). Some of the measured barriers count from H₂ dissolved in the oxide, which could move that first error by 0.1 eV (6%) either way. Those are all in Si, SiGe, SiC or SiO₂, and no other material's, passivant's or step's energy was checked."}, {"for": ["H₂", "H₂O", "an H atom"], "about": "Plane-wave PAW DFT, with waves that fade out about a cutoff of 510 eV and end at 561, the one k-point (¼, ¼, ¼) and 0.01 eV of Gaussian smearing. A learned potential proposed each route, and r²SCAN and HSE06 each relaxed its ends and its elastic band, unless a member's note says otherwise. The other hybrids are single points on HSE06's path, and the other functionals on r²SCAN's. Each member has its own lowest route, so the partner atoms can differ, as well as what the series changes. A route has a start and an end. Each is this route's own local minimum, with the reactants or the products side by side, and their lowest form can lie well under it. A site alone was relaxed once from the clean stack's structure, with no search for lower forms. Against 10 measured activation energies of H₂'s reaction with dangling bonds and of the H's loss, with zero-point terms, HSE06 was 0.35 eV off on average (16% of their size). That missed our marks, but beat predicting no change between like cases. The others' mean misses were: HISS 0.36 eV (17%), r²SCAN 0.39 eV (18%). At the Si and Ge of a channel, its barriers counted from H₂ in the gas were on average 0.33 eV too low (21%), and its energies to free an H atom 0.48 eV too high (18%). Some of the measured barriers count from H₂ dissolved in the oxide, which could move that first error by 0.1 eV (6%) either way. Those are all in Si, SiGe, SiC or SiO₂, and no other material's, passivant's or step's energy was checked."}], "members": [{"member": "H that leaves", "note": "The step is Si–H–Si → Si–Si + H on a nearby anion, in a cell of charge +1.", "HSE06": 2.73, "HISS": 2.98, "r²SCAN": 2.75}, {"member": "H₂", "note": "The step is Si–Si + H₂ → Si–H + H–Si.", "HSE06": 2.49, "HISS": 2.63, "r²SCAN": 2.42, "r²SCAN+rVV10": 2.42, "RPBE": 2.5}, {"member": "H₂O", "note": "The step is Si–Si + H₂O → Si–OH + H–Si. In HSE06 and r²SCAN the step between the relaxed ends differs from its name, as N11–Si206 also breaks and Si206–H269 also forms. In HSE06 and r²SCAN the program warned that an end may lie above its minimum, which would make the barrier from it too low. In HSE06 the path passes a well of at least 1.24 eV, so it is more than one step, and only one of its tops was climbed. In HSE06 the path dips at least 1.24 eV under its end on that side of the top, so the barrier from that dip is higher. In r²SCAN the path passes a well of at least 1.21 eV, so it is more than one step, and only one of its tops was climbed. In r²SCAN the path dips at least 1.21 eV under its end on that side of the top, so the barrier from that dip is higher. In r²SCAN another route's start, with the reactants placed otherwise, lies 0.51 eV under this one's, so the barrier from there is that much higher.", "r²SCAN": 1.69, "r²SCAN+rVV10": 1.66, "RPBE": 2.21}, {"member": "an H atom", "note": "The step is Si–Si + a free H atom → Si• + H–Si, or a bridge of H.", "r²SCAN+rVV10": 0.4}]}, {"quantity": "the reverse barrier, in eV", "methods_and_checks": [{"for": ["H that leaves"], "about": "Plane-wave PAW DFT, with waves that fade out about a cutoff of 510 eV and end at 561, the one k-point (¼, ¼, ¼) and 0.01 eV of Gaussian smearing. A learned potential proposed each route, and r²SCAN and HSE06 each relaxed its ends and its elastic band, unless a member's note says otherwise. The other hybrids are single points on HSE06's path, and the other functionals on r²SCAN's. Each member has its own lowest route, so the partner atoms can differ, as well as what the series changes. A route has a start and an end. Each is this route's own local minimum, with the reactants or the products side by side, and their lowest form can lie well under it. Against 10 measured activation energies of H₂'s reaction with dangling bonds and of the H's loss, with zero-point terms, HSE06 was 0.35 eV off on average (16% of their size). That missed our marks, but beat predicting no change between like cases. The others' mean misses were: HISS 0.36 eV (17%), r²SCAN 0.39 eV (18%). At the Si and Ge of a channel, its barriers counted from H₂ in the gas were on average 0.33 eV too low (21%), and its energies to free an H atom 0.48 eV too high (18%). Some of the measured barriers count from H₂ dissolved in the oxide, which could move that first error by 0.1 eV (6%) either way. Those are all in Si, SiGe, SiC or SiO₂, and no other material's, passivant's or step's energy was checked."}, {"for": ["H₂", "H₂O", "an H atom"], "about": "Plane-wave PAW DFT, with waves that fade out about a cutoff of 510 eV and end at 561, the one k-point (¼, ¼, ¼) and 0.01 eV of Gaussian smearing. A learned potential proposed each route, and r²SCAN and HSE06 each relaxed its ends and its elastic band, unless a member's note says otherwise. The other hybrids are single points on HSE06's path, and the other functionals on r²SCAN's. Each member has its own lowest route, so the partner atoms can differ, as well as what the series changes. A route has a start and an end. Each is this route's own local minimum, with the reactants or the products side by side, and their lowest form can lie well under it. A site alone was relaxed once from the clean stack's structure, with no search for lower forms. Against 10 measured activation energies of H₂'s reaction with dangling bonds and of the H's loss, with zero-point terms, HSE06 was 0.35 eV off on average (16% of their size). That missed our marks, but beat predicting no change between like cases. The others' mean misses were: HISS 0.36 eV (17%), r²SCAN 0.39 eV (18%). At the Si and Ge of a channel, its barriers counted from H₂ in the gas were on average 0.33 eV too low (21%), and its energies to free an H atom 0.48 eV too high (18%). Some of the measured barriers count from H₂ dissolved in the oxide, which could move that first error by 0.1 eV (6%) either way. Those are all in Si, SiGe, SiC or SiO₂, and no other material's, passivant's or step's energy was checked."}], "members": [{"member": "H that leaves", "note": "The step is Si–H–Si → Si–Si + H on a nearby anion, in a cell of charge +1.", "HSE06": 1.58, "r²SCAN": 1.5}, {"member": "H₂", "note": "The step is Si–Si + H₂ → Si–H + H–Si.", "HSE06": 1.84, "HISS": 2.07, "r²SCAN": 1.77, "r²SCAN+rVV10": 1.75, "RPBE": 1.57}, {"member": "H₂O", "note": "The step is Si–Si + H₂O → Si–OH + H–Si. In HSE06 and r²SCAN the step between the relaxed ends differs from its name, as N11–Si206 also breaks and Si206–H269 also forms. In HSE06 and r²SCAN the program warned that an end may lie above its minimum, which would make the barrier from it too low. In HSE06 the path passes a well of at least 1.24 eV, so it is more than one step, and only one of its tops was climbed. In HSE06 the path dips at least 1.24 eV under its end on that side of the top, so the barrier from that dip is higher. In r²SCAN the path passes a well of at least 1.21 eV, so it is more than one step, and only one of its tops was climbed. In r²SCAN the path dips at least 1.21 eV under its end on that side of the top, so the barrier from that dip is higher. In r²SCAN another route's start, with the reactants placed otherwise, lies 0.51 eV under this one's, so the barrier from there is that much higher.", "r²SCAN": 1.6, "r²SCAN+rVV10": 1.55, "RPBE": 1.88}, {"member": "an H atom", "note": "The step is Si–Si + a free H atom → Si• + H–Si, or a bridge of H."}]}, {"quantity": "the reaction energy, in eV", "methods_and_checks": [{"for": ["H that leaves"], "about": "Plane-wave PAW DFT, with waves that fade out about a cutoff of 510 eV and end at 561, the one k-point (¼, ¼, ¼) and 0.01 eV of Gaussian smearing. A learned potential proposed each route, and r²SCAN and HSE06 each relaxed its ends and its elastic band, unless a member's note says otherwise. The other hybrids are single points on HSE06's path, and the other functionals on r²SCAN's. Each member has its own lowest route, so the partner atoms can differ, as well as what the series changes. A route has a start and an end. Each is this route's own local minimum, with the reactants or the products side by side, and their lowest form can lie well under it. Against 10 measured activation energies of H₂'s reaction with dangling bonds and of the H's loss, with zero-point terms, HSE06 was 0.35 eV off on average (16% of their size). That missed our marks, but beat predicting no change between like cases. The others' mean misses were: HISS 0.36 eV (17%), r²SCAN 0.39 eV (18%). At the Si and Ge of a channel, its barriers counted from H₂ in the gas were on average 0.33 eV too low (21%), and its energies to free an H atom 0.48 eV too high (18%). Some of the measured barriers count from H₂ dissolved in the oxide, which could move that first error by 0.1 eV (6%) either way. Those are all in Si, SiGe, SiC or SiO₂, and no other material's, passivant's or step's energy was checked."}, {"for": ["H₂", "H₂O", "an H atom"], "about": "Plane-wave PAW DFT, with waves that fade out about a cutoff of 510 eV and end at 561, the one k-point (¼, ¼, ¼) and 0.01 eV of Gaussian smearing. A learned potential proposed each route, and r²SCAN and HSE06 each relaxed its ends and its elastic band, unless a member's note says otherwise. The other hybrids are single points on HSE06's path, and the other functionals on r²SCAN's. Each member has its own lowest route, so the partner atoms can differ, as well as what the series changes. A route has a start and an end. Each is this route's own local minimum, with the reactants or the products side by side, and their lowest form can lie well under it. A site alone was relaxed once from the clean stack's structure, with no search for lower forms. Against 10 measured activation energies of H₂'s reaction with dangling bonds and of the H's loss, with zero-point terms, HSE06 was 0.35 eV off on average (16% of their size). That missed our marks, but beat predicting no change between like cases. The others' mean misses were: HISS 0.36 eV (17%), r²SCAN 0.39 eV (18%). At the Si and Ge of a channel, its barriers counted from H₂ in the gas were on average 0.33 eV too low (21%), and its energies to free an H atom 0.48 eV too high (18%). Some of the measured barriers count from H₂ dissolved in the oxide, which could move that first error by 0.1 eV (6%) either way. Those are all in Si, SiGe, SiC or SiO₂, and no other material's, passivant's or step's energy was checked."}], "members": [{"member": "H that leaves", "note": "The step is Si–H–Si → Si–Si + H on a nearby anion, in a cell of charge +1.", "HSE06": 1.15, "HISS": 1.28, "r²SCAN": 1.25}, {"member": "H₂", "note": "The step is Si–Si + H₂ → Si–H + H–Si.", "HSE06": 0.65, "HISS": 0.57, "r²SCAN": 0.65, "r²SCAN+rVV10": 0.66}, {"member": "H₂O", "note": "The step is Si–Si + H₂O → Si–OH + H–Si. In HSE06 and r²SCAN the step between the relaxed ends differs from its name, as N11–Si206 also breaks and Si206–H269 also forms. In HSE06 and r²SCAN the program warned that an end may lie above its minimum, which would make the barrier from it too low. In HSE06 the path passes a well of at least 1.24 eV, so it is more than one step, and only one of its tops was climbed. In HSE06 the path dips at least 1.24 eV under its end on that side of the top, so the barrier from that dip is higher. In r²SCAN the path passes a well of at least 1.21 eV, so it is more than one step, and only one of its tops was climbed. In r²SCAN the path dips at least 1.21 eV under its end on that side of the top, so the barrier from that dip is higher. In r²SCAN another route's start, with the reactants placed otherwise, lies 0.51 eV under this one's, so the barrier from there is that much higher.", "HSE06": 0.26, "HISS": 0.14, "r²SCAN": 0.09, "r²SCAN+rVV10": 0.11, "RPBE": 0.33}, {"member": "an H atom", "note": "The step is Si–Si + a free H atom → Si• + H–Si, or a bridge of H.", "HSE06": -1.07, "HISS": -1.1, "LC-ωPBE": -1.03, "r²SCAN": -1.24, "r²SCAN+rVV10": -1.22, "RPBE": -1.2}]}, {"quantity": "the top's height over the separated reactants, with the site neutral, any molecule in the gas and any carrier at the band edge of Al₀.₂₅Ga₀.₇₅N, in eV", "methods_and_checks": ["Plane-wave PAW DFT, with waves that fade out about a cutoff of 510 eV and end at 561, the one k-point (¼, ¼, ¼) and 0.01 eV of Gaussian smearing. A learned potential proposed each route, and r²SCAN and HSE06 each relaxed its ends and its elastic band, unless a member's note says otherwise. The other hybrids are single points on HSE06's path, and the other functionals on r²SCAN's. Each member has its own lowest route, so the partner atoms can differ, as well as what the series changes. A route has a start and an end. Each is this route's own local minimum, with the reactants or the products side by side, and their lowest form can lie well under it. A site alone was relaxed once from the clean stack's structure, with no search for lower forms. Against 10 measured activation energies of H₂'s reaction with dangling bonds and of the H's loss, with zero-point terms, HSE06 was 0.35 eV off on average (16% of their size). That missed our marks, but beat predicting no change between like cases. The others' mean misses were: HISS 0.36 eV (17%), r²SCAN 0.39 eV (18%). At the Si and Ge of a channel, its barriers counted from H₂ in the gas were on average 0.33 eV too low (21%), and its energies to free an H atom 0.48 eV too high (18%). Some of the measured barriers count from H₂ dissolved in the oxide, which could move that first error by 0.1 eV (6%) either way. Those are all in Si, SiGe, SiC or SiO₂, and no other material's, passivant's or step's energy was checked."], "members": [{"member": "H₂", "note": "The step is Si–Si + H₂ → Si–H + H–Si.", "HSE06": 2.54, "HISS": 2.65, "r²SCAN": 2.41, "r²SCAN+rVV10": 2.31, "RPBE": 2.72}, {"member": "H₂O", "note": "The step is Si–Si + H₂O → Si–OH + H–Si. In HSE06 and r²SCAN the step between the relaxed ends differs from its name, as N11–Si206 also breaks and Si206–H269 also forms. In HSE06 and r²SCAN the program warned that an end may lie above its minimum, which would make the barrier from it too low. In HSE06 the path passes a well of at least 1.24 eV, so it is more than one step, and only one of its tops was climbed. In HSE06 the path dips at least 1.24 eV under its end on that side of the top, so the barrier from that dip is higher. In r²SCAN the path passes a well of at least 1.21 eV, so it is more than one step, and only one of its tops was climbed. In r²SCAN the path dips at least 1.21 eV under its end on that side of the top, so the barrier from that dip is higher. In r²SCAN another route's start, with the reactants placed otherwise, lies 0.51 eV under this one's, so the barrier from there is that much higher.", "r²SCAN": 1.32, "r²SCAN+rVV10": 1.09, "RPBE": 2.4}, {"member": "an H atom", "note": "The step is Si–Si + a free H atom → Si• + H–Si, or a bridge of H."}]}]}